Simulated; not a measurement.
{"formula": "Ta3Ge", "space_group": "Pm-3n", "property": "optical response and colour of a metal", "method": {"name": "r²SCAN", "program": "dft", "known_error": "In our tests on 21 metals, its reflectance near 633 nm missed the measured one by 4 percentage points in the median, but by 19 to 28 in copper, TiN and AuAl₂, and in an earlier test by 38 in VN."}, "notes": ["The spectrum is that of independent particles, without local fields or spin–orbit coupling. The free electrons' damping isn't calculated, but taken as 0.1 eV. The transitions between bands are smeared by 0.1 eV, and their lifetimes, which would smooth peaks and dips, are left out.", "A reflectance is a flat surface's at normal incidence, and the colour is that of its mirror reflection in daylight. They and ε are means over polarisations. The film is free-standing and has that mean ε, and the sunlight is AM1.5G. The sphere is far smaller than the wavelength, and a value for a range is a mean over photon energy.", "The lowest plasmon is taken as the first energy at which ε₁ rises through zero with an ε₂ under 2, or under 5 if that zero is sharp. The strongest peak of energy loss can lie far higher. Over 8 eV ε₁ often grazes zero, so the plasmon can be many eV wide, and another zero could have counted. Its energy hasn't been tested against measurement."], "values": {"unscreened_plasma_energy_of_free_electrons_eV": 4.16, "lowest_plasmon_eV": 20.4, "interband_onset_eV": null, "reflectance_percent": {"450 nm": 55, "550 nm": 55, "633 nm": 58, "650 nm": 58}, "permittivity_at_633_nm": {"ε1": 4.1, "ε2": 30}, "interband_ε2": {"0.5 eV": 69, "0.75 eV": 44, "1 eV": 28, "1.25 eV": 23, "1.5 eV": 32, "2 eV": 29, "3 eV": 17, "5 eV": 14}, "colour_CIELAB": {"L*": 79, "a*": 1, "b*": 1, "C*": 2}, "sunlight_absorbed_by_an_opaque_piece_percent": 42, "daylight_through_a_10_nm_film_percent": 17, "absorption_of_a_small_sphere_in_water_um2_per_um3": {"400 to 700 nm": 11, "700 to 1350 nm": 4.3}, "mean_interband_ε2_from_800_to_2500_nm": 35}, "structure": {"cell": {"a": 5.147}, "sites": [["Ta", "6c", 0.25, 0, 0.5], ["Ge", "2a", 0, 0, 0]], "relaxed_in": "r²SCAN", "starting_structure": "a calculated one from the Alexandria database"}, "ground_state": {"method": "r²SCAN", "program": "dft", "energy_above_hull_meV_per_atom": 134, "magnetic_order": "none"}, "notes_on_the_results": {"notes": ["The mean ε₁ first rises through zero at 1.10 eV, but with an ε₂ of 24 that is too damped to count as a plasmon. The lowest zero that is sharp, or has little loss, is the plasmon at 20.40 eV.", "Up to 8 eV, the mean ε₂ of the transitions between bands has a local peak of 34 at 1.6 eV. It is already over 1 at 0.3 eV, the lowest energy that is looked at, so no onset is given. A clear window, in which it stays under 1 just above the plasmon, is looked for only where the plasmon lies under 5 eV.", "The absorption of a small sphere of it in water has no strong, clear peak between 0.5 and 5 eV, but rises to 38 μm² per μm³ by 5 eV. The sphere's plasmon needs ε₁ near −3.5 and a small ε₂.", "The remaining notes are on the crystal's structure and ground state.", "The crystal lies 134 meV per atom above another structure of this formula, one from the Materials Project in space group P4_2/n."]}, "run_times": {"this_property": ["r²SCAN single point with independent-particle optics (8 atoms, 500 k-points, 125 bands, k·p interpolation between the k-points): 93 s on 4 vCPUs (Intel Xeon)."]}}